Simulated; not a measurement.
{"formula": "RbKZrF6", "space_group": "P-31c", "property": "refractive index and optical absorption", "method": {"name": "r²SCAN by independent particles, moved to HSE06's gap, without excitons, local fields, phonons or spin–orbit coupling", "program": "dft", "known_error": "In our tests on 54 crystals with direct gaps over 1.2 eV, it missed the refractive index measured below the gap by 3% on average, while Abbe numbers were about a quarter too high, and absorption near the edge was often only half the measured."}, "notes": ["The onsets rest on HSE06's gap, which is too narrow in such halides, and leave out excitons, which lower a real edge and so take back part of that error. In our tests on five, that gap lay from 1.5 eV under the measured edge of absorption to 0.3 above it.", "The remaining notes are on the crystal's structure and ground state.", "The gap of a halide in r²SCAN is typically 25 to 35% too narrow, by our tests."], "values": {"refractive_index_at_long_wavelengths": 1.39, "electronic_permittivity": 1.94, "refractive_index_at_589_nm": 1.4, "refractive_index_at_589_nm_by_polarisation": {"across c": 1.4, "along c": 1.39}, "birefringence_at_long_wavelengths": 0.016, "birefringence_at_589_nm": 0.016, "abbe_number": 83, "onset_of_direct_absorption_at_1_per_μm_eV": 9.23, "onset_above_band_gap_eV": 0.18, "onset_of_direct_absorption_at_10_per_μm_eV": 9.52, "direct_absorption_at_589_nm_per_μm": 0, "efficiency_of_an_ideal_solar_cell_0.5_μm_thick_by_direct_absorption_percent": 0.0}, "structure": {"cell": {"a": 6.448, "c": 10.286}, "sites": [["Rb", "2b", 0, 0, 0], ["K", "2c", "1/3", "2/3", 0.25], ["Zr", "2d", "2/3", "1/3", 0.25], ["F", "12i", 0.0709, 0.4079, 0.6413]], "relaxed_in": "r²SCAN", "starting_structure": "a calculated one from the Alexandria database"}, "ground_state": {"method": "r²SCAN", "program": "dft", "energy_above_hull_meV_per_atom": 44, "magnetic_order": "none"}, "notes_on_the_results": {"notes": ["Every transition is moved up by 1.34 eV, which makes the least direct gap 9.06 eV, as in HSE06. That is also its band gap, to within 0.02 eV.", "The transition across r²SCAN's least direct gap, at Γ, is weak: its Kane energy 2|p|²/m is 0.03 eV, as a mean over polarisations (0.05 across c and 0.01 along c). That is summed over the 3 transitions within about 0.03 eV of the lowest. The first transition at that point whose mean Kane energy is 1 eV or more lies 0.47 eV higher.", "The polarisations' onsets lie close together: their spread, from where one reaches 1 per μm to where all do, is 0.02 eV.", "Up to 16 eV, the mean ε₂, smoothed by 0.1 eV, has peaks of 4.9 at 9.7 eV, 2.1 at 13.3 eV and 0.85 at 15.5 eV."]}, "run_times": {"this_property": ["HSE06 single point with band energies (18 atoms, 18 k-points, bands at 3 k-points): 22 s on 16 vCPUs (Intel Xeon).", "r²SCAN single point with independent-particle optics (18 atoms, 48 k-points, 170 bands, k·p interpolation between the k-points): 2.5 min on 4 vCPUs (Intel Xeon).", "r²SCAN single point with independent-particle optics (18 atoms, 48 k-points, 1 k-point for the optics, 66 empty bands): 26 s on 4 vCPUs (Intel Xeon).", "Together these used 18 vCPU-minutes."]}}